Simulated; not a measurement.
{"formula": "Cs5NaBr6", "space_group": "C2/m", "property": "refractive index and optical absorption", "method": {"name": "r²SCAN+rVV10 by independent particles, moved to HSE06's gap, without excitons, local fields, phonons or spin–orbit coupling", "program": "dft", "known_error": "In our tests on 54 crystals with direct gaps over 1.2 eV, it missed the refractive index measured below the gap by 3% on average, while Abbe numbers were about a quarter too high, and absorption near the edge was often only half the measured."}, "notes": ["The onsets rest on HSE06's gap, which is too narrow in such halides, and leave out excitons, which lower a real edge and so take back part of that error. In our tests on five, that gap lay from 1.5 eV under the measured edge of absorption to 0.3 above it.", "The remaining notes are on the crystal's structure and ground state.", "The gap of a halide in r²SCAN+rVV10 is typically 25 to 35% too narrow, by our tests."], "caution": "Some of these results are doubtful; see the notes after them.", "structure": {"cell": {"a": 8.639, "b": 14.842, "c": 8.553, "beta": 109.68}, "sites": [["Cs", "2a", 0, 0, 0], ["Cs", "4g", 0, 0.3236, 0], ["Cs", "4h", 0, 0.1636, 0.5], ["Na", "2d", 0, 0.5, 0.5], ["Br", "4i", 0.2802, 0, 0.739], ["Br", "8j", 0.2237, 0.3502, 0.7261]], "relaxed_in": "r²SCAN+rVV10", "starting_structure": "a calculated one from the Alexandria database"}, "values": {"refractive_index_at_long_wavelengths": 1.64, "electronic_permittivity": 2.68, "refractive_index_at_589_nm": 1.66, "birefringence_at_long_wavelengths": 0.001, "birefringence_at_589_nm": 0.001, "abbe_number": 37, "onset_of_direct_absorption_at_1_per_μm_eV": 5.39, "onset_above_band_gap_eV": 0.03, "onset_of_direct_absorption_at_10_per_μm_eV": 6.01, "direct_absorption_at_589_nm_per_μm": 0, "efficiency_of_an_ideal_solar_cell_0.5_μm_thick_by_direct_absorption_percent": 0.0}, "ground_state": {"method": "r²SCAN+rVV10", "program": "dft", "energy_above_hull_meV_per_atom": 70, "magnetic_order": "none"}, "notes_on_the_results": {"notes": ["Every transition is moved up by 0.68 eV, which makes the least direct gap 5.36 eV, as in HSE06. That is also its band gap.", "The transition across r²SCAN+rVV10's least direct gap, at Γ, is allowed: its Kane energy 2|p|²/m is 6.00 eV, as a mean over polarisations. That is summed over the 3 transitions within about 0.03 eV of the lowest.", "The polarisations' onsets lie close together: their spread, from where one reaches 1 per μm to where all do, is 0.02 eV.", "Up to 12 eV, the mean ε₂, smoothed by 0.1 eV, has peaks of 3.3 at 8.1 eV and 3.4 at 9.8 eV.", "Spin–orbit coupling, which is left out, narrows the least direct gap by 0.17 eV, and may move the onsets by as much."]}, "run_times": {"this_property": ["HSE06 single point with band energies (12 atoms, 18 k-points, bands at 6 k-points): 28 s on 16 vCPUs (Intel Xeon).", "r²SCAN+rVV10 single point with independent-particle optics (12 atoms, 36 k-points, 134 bands, k·p interpolation between the k-points): 88 s on 4 vCPUs (Intel Xeon).", "r²SCAN+rVV10 single point with independent-particle optics (12 atoms, 36 k-points, 1 k-point for the optics, 45 empty bands): 50 s on 4 vCPUs (Intel Xeon).", "Together these used 17 vCPU-minutes."]}}